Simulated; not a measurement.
{"formula": "Sn4O(PO4)2", "space_group": "P-1", "property": "Bader charges", "method": {"name": "r²SCAN, with Bader's analysis of the density", "program": "our DFT code", "known_error": "In our tests on over 100 crystals, our DFT code's and VASP's mean charges of an element differed by 0.01 e in the median, and by about 0.3 e at most, in perchlorates, where our DFT code's match a calculation with all the electrons."}, "notes": ["Sites are numbered by element in the order of the structure's list, and are given only where an element's atoms differ by 0.05 e or more.", "A Bader charge is not an oxidation state: in a salt it's usually smaller, and in an alloy it also counts how the atoms share the space.", "Our own script averages the atoms' charges, and gives any maximum of the density on a bond between two like atoms of a non-metal or metalloid to those atoms.", "The values leave out spin–orbit coupling.", "The remaining notes are on the crystal's structure and ground state.", "The gap in r²SCAN is typically 20 to 30% too narrow, by our tests."], "caution": "The crystal's structure or ground state is in some doubt; see the notes after the results.", "values": {"mean_charges_e": {"Sn": 1.44, "P": 3.88, "O": -1.5}, "charges_of_unlike_sites_e": {"Sn1": 1.41, "Sn2": 1.47, "Sn3": 1.45, "Sn4": 1.42, "O1": -1.51, "O2": -1.54, "O3": -1.52, "O4": -1.32, "O5": -1.53, "O6": -1.53, "O7": -1.53, "O8": -1.51, "O9": -1.51}, "mean_basin_volumes_Å3": {"Sn": 25.9, "P": 2.8, "O": 16.8}}, "structure": {"cell": {"a": 7.177, "b": 7.974, "c": 10.858, "alpha": 69.86, "beta": 77.05, "gamma": 68.49}, "sites": [["Sn", "2i", 0.0263, 0.2379, 0.4512], ["Sn", "2i", 0.1269, 0.0688, 0.0988], ["Sn", "2i", 0.2252, 0.4585, 0.8251], ["Sn", "2i", 0.4571, 0.7832, 0.5948], ["P", "2i", 0.1984, 0.5934, 0.2855], ["P", "2i", 0.4231, 0.0271, 0.8042], ["O", "2i", 0.0625, 0.4779, 0.2849], ["O", "2i", 0.1354, 0.7836, 0.1842], ["O", "2i", 0.1733, 0.6012, 0.4284], ["O", "2i", 0.2105, 0.6875, 0.6554], ["O", "2i", 0.3428, 0.9777, 0.951], ["O", "2i", 0.3463, 0.9292, 0.7361], ["O", "2i", 0.3437, 0.0433, 0.2119], ["O", "2i", 0.3506, 0.2421, 0.7372], ["O", "2i", 0.4212, 0.4797, 0.2543]], "relaxed_in": "r²SCAN", "starting_structure": "a calculated one from the Alexandria database"}, "ground_state": {"method": "r²SCAN", "program": "our DFT code", "energy_above_hull_meV_per_atom": 41, "magnetic_order": "none"}, "notes_on_the_results": {"notes": ["The basins leave out 3% of the cell, where the density is under 0.001 electrons per bohr³.", "The remaining notes are on the crystal's structure and ground state.", "Started from a learned potential's guess instead, DFT relaxes the crystal into another form, with space group P-1 and 17.61 Å³ per atom, which is 4 meV per atom lower.", "Another structure of this formula, one from the Materials Project in space group P2_1/c, lies 38 meV per atom below the crystal."]}, "run_times": {"this_property": ["Our DFT code, r²SCAN single point with Bader charges (30 atoms, 90 k-points): 38 s on 16 vCPUs (Intel Xeon)."]}}